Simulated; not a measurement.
{"formula": "Y2Ru2O7", "space_group": "Fd-3m", "property": "core-level binding energy in X-ray photoemission", "of": {"line": "O 1s"}, "method": {"name": "HSE06 without the valence electrons' spin–orbit coupling, with a core electron taken out of one atom in a supercell of 88 atoms, and the valence electrons relaxed (ΔSCF)", "program": "dft", "known_error": "In our tests without moments, this calculation in HSE06 missed 25 measured lines of B to Ti by 0.45 eV on average, mostly on the low side."}, "notes": ["The spins were started in the crystal's antiferromagnetic order.", "Counted from the valence band's top, an energy tells as much of that top as of the atom's charge, and a spectrum that is counted from the Fermi level would lie higher.", "The sites of O are numbered as the structure lists them, and a value without a site is the mean over its atoms.", "The energies are the calculation's own, with no measured line to set their scale. In the supercell, the DFT code's search for a lower state of the electrons was off. Satellites, vibrations and surfaces are left out.", "The remaining notes are on the crystal's structure and ground state.", "r²SCAN can choose the wrong magnetic order, or give one to a crystal that really has none."], "caution": "The crystal's structure or ground state is in some doubt; see the notes after the results.", "values": {"binding_energy_from_the_valence_band_top_eV": 527.77, "binding_energy_from_the_valence_band_top_by_site_eV": {"O1": 527.94, "O2": 527.74}, "counted_from": "the valence band's top"}, "structure": {"origin_choice": 2, "cell": {"a": 10.148}, "sites": [["Y", "16c", 0, 0, 0], ["Ru", "16d", 0.5, 0.5, 0.5], ["O", "8a", 0.125, 0.125, 0.125], ["O", "48f", 0.4138, 0.125, 0.125]], "relaxed_in": "r²SCAN", "starting_structure": "a calculated one from the Materials Project"}, "ground_state": {"method": "r²SCAN", "program": "dft", "energy_above_hull_meV_per_atom": 0, "magnetic_order": "antiferromagnetic", "kind_of_order_is_decided_in_this_method": false}, "notes_on_the_results": {"notes": ["The same calculation in plain r²SCAN gives a mean of 529.43 eV. Part of that difference is the core's own, and alike in all of the element's crystals.", "The hole leaves the supercell charged. The DFT code adds 0.28 eV for its periodic images, with the electrons' permittivity of 7.1 to 7.2 that it gives in PBEsol+U.", "The energies include +0.10 eV, by which a finer search of the k-points moves their zero in the ground state's own functional.", "The remaining notes are on the crystal's structure and ground state.", "The magnetic order is undecided, since the states that were compared may fill their orbitals differently.", "In its magnetic order, a distortion shifts atoms by up to 0.01 Å, which is averaged out in the structure that is given.", "Without a U, the gap in r²SCAN of a compound with moments on an open d shell can be several times too narrow.", "The ground state leaves out spin–orbit coupling, which is strong on Ru, and can change or remove the moments, and with them the order and any gap."]}, "run_times": {"this_property": ["HSE06 single point (44 atoms, 18 k-points, spin-polarised): 84 s on 16 vCPUs (AMD EPYC).", "PBEsol+U DFPT permittivity and Born charges with their ground state (44 atoms, 64 k-points, 64-point k-mesh for the field's response in a reduced basis, spin-polarised): 11 min on 32 vCPUs (AMD EPYC).", "pydefect, image-charge correction: 1 s on 4 vCPUs (AMD EPYC).", "HSE06 ΔSCF core-level binding energy from a ground state and a core-hole run, 2 runs (88 atoms, 9 k-points, spin-polarised): 88 to 90 min each on 32 vCPUs (AMD EPYC).", "r²SCAN single point (44 atoms, 18 k-points, spin-polarised): 21 s on 4 vCPUs (AMD EPYC).", "r²SCAN ΔSCF core-level binding energy from a ground state and a core-hole run, 2 runs (88 atoms, 9 k-points, spin-polarised): 3.4 to 3.7 min each on 16 vCPUs (AMD EPYC).", "Together these used 103 vCPU-hours."]}}